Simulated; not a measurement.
{"reaction": "HfCl3(NHiPr) → HfCl3(NH2) + propene", "what": "Loss of an alkene from NHiPr in trichloro(isopropylamido)hafnium, in the gas", "ligands": {"NHiPr": "isopropylamido", "NH2": "amido"}, "about": "Each species is calculated as one uncharged molecule in vacuum, in its lowest form found, whatever its form in a real solid, liquid or vapour. Molecules are chosen to fill series, and some have never been made.", "series": ["Loss of an alkene from NHiPr in MCl3(NHiPr), in the gas", "Loss of an alkene from X in HfCl3X, in the gas"], "method": {"program": "The DFT code, in Gaussian basis sets, with all electrons and scalar relativity (X2C).", "structures": "Shapes, conformers and spins were searched with the learned potential OrbMol-v2. The lowest few of each spin were then relaxed in PBE0-D3(BJ), which also gave the harmonic vibrations. That used x2c-TZVPPall on C and H, and the energies' basis on other atoms.", "energies": "Single points on those structures, each with a search for lower electronic states, in x2c-TZVPPall (quadruple zeta from K on) with added diffuse functions, and with no counterpoise correction. Open shells are unrestricted, and so is a singlet where that lowers it. Each species has the spin that is lowest in ωB97M-V, which is the main method. ωB97M(2) is a double hybrid.", "CCSD(T)": "On restricted Hartree–Fock orbitals, in x2c-TZVPPall, plus MP2's change on going to x2c-QZVPPall with added diffuse functions. Hf to Hg instead have cc-pwCVTZ-PP and cc-pwCVQZ-PP, with core potentials. The valence is correlated, with any shells just under it, and the rest is frozen. It isn't extrapolated to a complete basis.", "thermal_terms": "An ideal gas at 1 bar, of rigid rotors with PBE0-D3(BJ)'s unscaled harmonic vibrations. The entropy of modes under about 100 cm⁻¹ is damped by Grimme's formula. Only one conformer counts, so entropies and free energies of floppy molecules are rough. All the methods share these terms, and the spin–orbit shift.", "charges_and_bond_orders": "Intrinsic charges and spin populations come from the DFT code's own form of intrinsic atomic orbitals, and bond orders are Wiberg–Mayer indices in similar orbitals.", "spin_orbit_coupling": "Its shift is that of self-consistent two-component PBE0, in a triple-zeta basis with spin–orbit core potentials on heavy atoms. A light degenerate radical has its first-order lowering instead, and a free F, Cl or Br atom has its hydride's shift plus that lowering (an atom's from the DFT code's built-in PBE atom)."}, "check_against_measurements": "This kind of step is unchecked, as the check had no such case. On 16 measured enthalpies of reductive elimination (of H2, CH4, SiH4 or a halogen, mostly from groups 13 and 14), ωB97M-V is off by a mean of 11 kJ/mol (3.7%), and passes the marks that were set beforehand.", "check_of_the_search": "Of 139 random reactions that were searched again, with 2.5 times the effort and other random starts, 0 of 263 species and 2 of 32 saddles came out over 4 kJ/mol lower. The largest fall in a barrier was 41 kJ/mol (13%). The reaction enthalpies moved by a mean of 0.1 kJ/mol (0.04%). That leaves out 1 whose repeat hadn't ended.", "products_less_reactants": {"enthalpy_at_298_K_kJ_per_mol": {"ωB97M-V": 74.1, "PBE0-D3(BJ)": 85.8, "r²SCAN-D4": 77.6, "ωB97M(2)": 80.9, "CCSD(T)": 76.0}, "agreement": "The 5 values agree on its sign. They span 12 kJ/mol, or 16% of ωB97M-V's.", "its_parts_kJ_per_mol": {"ωB97M-V electronic energy": 86.4, "spin–orbit shift": 0.0, "PBE0-D3(BJ) zero-point energy": -15.4, "heating to 298 K": 3.1}, "PBE0-D3(BJ)_entropy_at_298_K_J_per_mol_K": 188, "ωB97M-V_Gibbs_energy_at_1_bar_kJ_per_mol": {"298 K": 18, "500 K": -22, "700 K": -63}, "D3(BJ)_dispersion's_part_of_PBE0's_value_kJ_per_mol": 14.7}, "barrier": {"path": "One step, in the reactant's spin, in which a hydrogen moves from the alkyl group's second carbon to the ligand's donor atom, whose bond to that group breaks. No other mechanism was searched, and one may be faster.", "search": "It's the lowest found in 16 tries with the learned potential OrbMol-v2, refined in PBE0-D3(BJ). It was followed downhill to both sides in PBE0-D3(BJ) too.", "check_against_measurements": "This kind of step is unchecked, as the check had no such case. A check on 9 measured activation energies (of β-hydride elimination from alkyls of B, Al and Ga, and of the decay of SiH4, Si2H6 and GeH4) missed its marks, as only 5 gave a saddle in PBE0. With ωB97M-V added for such saddles, 9 of the same cases give one, and ωB97M-V is off by a mean of 10 kJ/mol (6.3%), and most on Si2H6, whose saddle lies under its products. Its changes between like molecules are 83% off, and too few are clear for a verdict.", "from_the_separate_reactants_to_the_saddle_without_tunnelling": {"enthalpy_at_298_K_kJ_per_mol": {"ωB97M-V": 292.7, "PBE0-D3(BJ)": 285.5, "r²SCAN-D4": 267.2, "ωB97M(2)": 293.2, "CCSD(T)": 295.1}, "agreement": "The 5 values agree on its sign. They span 28 kJ/mol, or 10% of ωB97M-V's.", "its_parts_kJ_per_mol": {"ωB97M-V electronic energy": 314.8, "spin–orbit shift": 0.1, "PBE0-D3(BJ) zero-point energy": -23.3, "heating to 298 K": 1.1}, "PBE0-D3(BJ)_entropy_at_298_K_J_per_mol_K": 16, "ωB97M-V_Gibbs_energy_at_1_bar_kJ_per_mol": {"298 K": 288, "500 K": 284, "700 K": 280}, "D3(BJ)_dispersion's_part_of_PBE0's_value_kJ_per_mol": -1.9}, "saddle_in_PBE0-D3(BJ)": {"imaginary_wavenumber_cm⁻¹": 1493, "breaking": [{"bond": "C–H", "length_Å": 1.246, "order": 0.53}, {"bond": "N–C", "length_Å": 2.364, "order": 0.27}], "forming": [{"bond": "N–H", "length_Å": 1.586, "order": 0.22}], "moving_hydrogen's_intrinsic_charge_e": 0.31, "centre's_intrinsic_charge_e": 1.22, "atoms_Å": "Hf 0.000 0.000 0.000; Cl -0.795 1.421 -1.683; Cl 0.443 1.083 2.051; Cl 1.905 -1.200 -0.670; C -0.765 -3.785 2.048; C -0.666 -2.390 2.504; C -1.697 -1.688 3.143; N -1.305 -1.296 0.508; H -0.143 -3.980 1.178; H -0.389 -4.404 2.874; H -1.796 -4.085 1.863; H 0.315 -1.928 2.461; H -2.600 -2.231 3.398; H -1.831 -1.207 2.002; H -1.424 -0.853 3.778; H -1.949 -1.980 0.136"}}, "rates": {"method": "Transition-state theory for this one path, with no tunnelling or recrossing. It's capped where the step or its reverse would outrun the collisions of hard spheres 5 Å across. It's the forward rate alone, in the high-pressure limit, so a small molecule at a reactor's pressure can be far slower, and a surface far faster. The rates aren't checked against measurements, and an error of 10 kJ/mol changes one 8-fold at 300 °C. The methods share their entropies, whose error can be tenfold too, and isn't in the spread.", "200 °C": {"log10_of_the_rate_per_s": {"ωB97M-V": -18.4, "PBE0-D3(BJ)": -17.6, "r²SCAN-D4": -15.6, "ωB97M(2)": -18.5, "CCSD(T)": -18.7}, "spread_across_methods_in_powers_of_ten": 3.1, "in_ωB97M-V": {"set_by": "the saddle", "ΔH_kJ_per_mol": 294, "log10_of_the_prefactor_of_exp(−ΔH/RT)_per_s": 14.0}}, "300 °C": {"log10_of_the_rate_per_s": {"ωB97M-V": -12.7, "PBE0-D3(BJ)": -12.0, "r²SCAN-D4": -10.4, "ωB97M(2)": -12.7, "CCSD(T)": -12.9}, "spread_across_methods_in_powers_of_ten": 2.5, "in_ωB97M-V": {"set_by": "the saddle", "ΔH_kJ_per_mol": 295, "log10_of_the_prefactor_of_exp(−ΔH/RT)_per_s": 14.2}}, "400 °C": {"log10_of_the_rate_per_s": {"ωB97M-V": -8.6, "PBE0-D3(BJ)": -8.1, "r²SCAN-D4": -6.6, "ωB97M(2)": -8.6, "CCSD(T)": -8.8}, "spread_across_methods_in_powers_of_ten": 2.2, "in_ωB97M-V": {"set_by": "the saddle", "ΔH_kJ_per_mol": 295, "log10_of_the_prefactor_of_exp(−ΔH/RT)_per_s": 14.3}}}, "species": [{"species": "HfCl3(NHiPr)", "name": "trichloro(isopropylamido)hafnium", "formula": "C3H8Cl3HfN", "spin": "singlet", "starts_relaxed": {"by the learned potential": 24, "by DFT, until clearly higher": 2}, "in_PBE0-D3(BJ)": {"bonds_to_the_centre": [{"ligand": "Cl", "count": 1, "distances_Å": {"Hf–Cl": 2.321}, "bond_order": 1.05, "relaxed_force_constant_N_per_m": 245, "ligand's_intrinsic_charge_e": -0.34}, {"ligand": "Cl", "count": 2, "distances_Å": {"Hf–Cl": 2.332}, "bond_order": 0.99, "relaxed_force_constant_N_per_m": 236, "ligand's_intrinsic_charge_e": -0.37}, {"ligand": "NHiPr", "count": 1, "distances_Å": {"Hf–N": 1.968}, "bond_order": 1.16, "relaxed_force_constant_N_per_m": 381, "ligand's_intrinsic_charge_e": -0.21}], "angles_degrees": {"Cl–Hf–Cl": [109, 113], "Cl–Hf–N": [107]}, "centre's_charge_e": {"intrinsic": 1.28, "Bader": 2.43}, "dipole_moment_D": 3.2, "highest_filled_level_eV": -7.65, "orbital_gap_eV": 6.17, "zero_point_energy_kJ_per_mol": 297.7, "entropy_at_298_K_J_per_mol_K": 473, "strongest_harmonic_infrared_bands_[cm⁻¹,km/mol]": [[383, 160], [538, 76], [1095, 87], [1189, 44], [1426, 63]], "atoms_Å": "Hf 0.000 0.000 0.000; Cl -0.824 0.974 -1.938; Cl 0.350 1.527 1.728; Cl 1.956 -1.221 -0.347; C -1.118 -3.553 1.530; C -1.150 -2.068 1.851; C -2.189 -1.728 2.905; N -1.356 -1.275 0.639; H -0.347 -3.772 0.791; H -0.918 -4.142 2.427; H -2.082 -3.873 1.125; H -0.164 -1.791 2.251; H -2.008 -2.285 3.826; H -3.190 -1.986 2.547; H -2.172 -0.662 3.134; H -2.248 -1.471 0.202"}}, {"species": "HfCl3(NH2)", "name": "amidotrichlorohafnium", "formula": "H2Cl3HfN", "spin": "singlet", "starts_relaxed": {"by the learned potential": 24, "by DFT, until clearly higher": 3}, "in_PBE0-D3(BJ)": {"bonds_to_the_centre": [{"ligand": "Cl", "count": 3, "distances_Å": {"Hf–Cl": 2.32}, "bond_order": 1.04, "relaxed_force_constant_N_per_m": 237, "ligand's_intrinsic_charge_e": -0.34}, {"ligand": "NH2", "count": 1, "distances_Å": {"Hf–N": 1.981}, "bond_order": 1.15, "relaxed_force_constant_N_per_m": 374, "ligand's_intrinsic_charge_e": -0.27}], "angles_degrees": {"Cl–Hf–Cl": [110, 114], "Cl–Hf–N": [107, 109]}, "centre's_charge_e": {"intrinsic": 1.31, "Bader": 2.45}, "dipole_moment_D": 2.62, "highest_filled_level_eV": -8.35, "orbital_gap_eV": 6.73, "zero_point_energy_kJ_per_mol": 72.9, "entropy_at_298_K_J_per_mol_K": 396, "strongest_harmonic_infrared_bands_[cm⁻¹,km/mol]": [[382, 136], [475, 179], [666, 92], [1534, 62], [3564, 83]], "atoms_Å": "Hf 0.000 0.000 0.000; Cl 0.417 -2.214 -0.552; Cl -0.818 1.278 -1.755; Cl 1.936 0.978 0.845; N -1.392 -0.008 1.410; H -1.541 -0.750 2.081; H -2.054 0.735 1.586"}}, {"species": "propene", "name": "propene", "formula": "C3H6", "smiles": "C=CC", "spin": "singlet"}], "run_times": ["search over shapes, conformers and spins, with the learned potential OrbMol-v2, 3 runs (7 to 16 atoms): 18 to 73 s each on 4 vCPUs (AMD EPYC).", "PBE0-D3(BJ) relaxations and vibrations, in the DFT code (16 atoms): 482 s on 8 vCPUs (AMD EPYC).", "single points in four functionals, with PBE0's charges and bond orders, in the DFT code, 2 runs (16 atoms): 158 to 205 s each on 8 vCPUs (AMD EPYC).", "PBE0-D3(BJ) relaxations and vibrations, in the DFT code, 2 runs (7 to 9 atoms): 12 to 438 s each on 4 vCPUs (AMD EPYC).", "single points in four functionals, with PBE0's charges and bond orders, in the DFT code, 2 runs (7 to 9 atoms): 27 to 83 s each on 4 vCPUs (AMD EPYC).", "PBE0 single points without and with spin–orbit coupling, in the DFT code, 2 runs (16 atoms): 17 to 24 s each on 8 vCPUs (AMD EPYC).", "CCSD(T) in a triple-zeta basis, and MP2 in a quadruple-zeta one, in the DFT code, 2 runs (16 atoms): 358 to 392 s each on 32 vCPUs (AMD EPYC).", "PBE0 single points without and with spin–orbit coupling, in the DFT code, 2 runs (7 to 9 atoms): 4 to 9 s each on 4 vCPUs (AMD EPYC).", "CCSD(T) in a triple-zeta basis, and MP2 in a quadruple-zeta one, in the DFT code (7 atoms): 29 s on 16 vCPUs (AMD EPYC).", "CCSD(T) in a triple-zeta basis, and MP2 in a quadruple-zeta one, in the DFT code (9 atoms): 7 s on 8 vCPUs (AMD EPYC).", "search for the saddle point, with the learned potential OrbMol-v2 (16 atoms): 219 s on 4 vCPUs (AMD EPYC).", "PBE0-D3(BJ) saddle search and vibrations, in the DFT code (16 atoms): 1,233 s on 8 vCPUs (AMD EPYC)."]}